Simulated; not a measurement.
{"formula": "BaYAgSe3", "space_group": "Cmcm", "property": "point defect", "of": {"defect": "Fe on Y's site"}, "method": {"name": "r²SCAN+rVV10 supercell at one k-point, searched from several starting structures in PBEsol, corrected for its size, and set against HSE06's band edges", "program": "VASP 6.6.1, with our DFT code for the band edges and the permittivity, and pydefect 0.10.1 for the correction", "known_error": "Twenty-nine levels of Ti to Cu, nearly all in tetrahedral semiconductors, were 0.2 eV from measured ones on average, but both in gaps of over 3.5 eV were 0.8 too high; formation energies were 0.5 eV off for Schottky and Frenkel pairs, nearly all in halides, and a like calculation of neutral oxygen vacancies was 0.8 eV off."}, "notes": ["Charges from +1 to −3 were calculated, in a supercell of 48 atoms whose images lie 9.5 Å apart. There, at one mean-value k-point, away from Γ, VASP relaxed 24 defect structures with PBEsol, and then, with r²SCAN+rVV10, the best at each charge that the defect held. A relaxation stops, often at its first step in the second functional, once it is predicted to gain under 4 meV more in the first or 8 meV in the second, and that gain is counted. One that runs out of steps may have up to 50 meV left. The size correction (after Kumagai and Oba) uses a static permittivity of 12.8 to 16.5 by axis.", "Where Fe has a partly filled d or f shell, its levels are less sure, since r²SCAN misplaces such a shell.", "The remaining notes are on the crystal's structure and ground state.", "r²SCAN+rVV10 puts Cu's and Ag's filled d levels too high, so such a compound's gap is typically 0.6 to 1.1 eV too narrow, and can close."], "caution": "Some of these results are doubtful; see the notes after them.", "structure": {"cell": {"a": 4.253, "b": 14.098, "c": 10.678}, "sites": [["Ag", "4c", 0, 0.4682, 0.25], ["Ba", "4c", 0, 0.7503, 0.25], ["Y", "4a", 0, 0, 0], ["Se", "4c", 0, 0.0787, 0.25], ["Se", "8f", 0, 0.3629, 0.0494]], "relaxed_in": "r²SCAN+rVV10", "starting_structure": "a measured one from the Crystallography Open Database"}, "values": {"host_band_gap_eV": 2.07, "stable_charges": [0, -1], "transition_levels": [{"charges": "0/-1", "above_valence_band_eV": 0.76, "below_conduction_band_eV": 1.31}], "formation_energy_with_fermi_level_at_valence_band_top_eV": {"0": 1.32, "-1": 2.09, "-2": 4.39}, "formation_energy_with_fermi_level_in_mid_gap_eV": 1.05, "growth_for_these_energies": {"favours_the_defect": "most", "chemical_potentials_from_elements_at_0_K_eV": {"Fe": -0.48, "Y": -5.22}, "in_equilibrium_with": ["solid BaAg₂Se₂ (structure by analogy)", "solid BaFe₂Se₄ from our own calculations"]}, "unpaired_electrons": {"0": 5, "-1": 4}, "capture_of_a_carrier": {"charge_before": 0, "captures": "electron", "zero_phonon_line_eV": 1.31, "relaxation_energy_eV": 0.33, "mean_phonon_energy_meV": 17, "huang_rhys_factor": 20.2, "classical_barrier_to_nonradiative_capture_eV": 0.71, "emission_peak_if_radiative_eV": 0.97, "emission_width_at_300_K_eV": 0.31}}, "ground_state": {"method": "r²SCAN+rVV10", "program": "our DFT code", "energy_above_hull_meV_per_atom": 0, "magnetic_order": "none"}, "notes_on_the_results": {"notes": ["Aligned by the mean electrostatic potential, HSE06's valence-band top lies 0.32 eV below r²SCAN+rVV10's, and its conduction-band bottom 0.15 eV above r²SCAN+rVV10's, whose gap is 1.60 eV with the supercell's settings. Unless it is said below, a deep level stays put while those edges move, so its depth changes by that edge's shift.", "At a charge of −1, with four unpaired electrons and 93% of the atoms' spin on one Fe, it has 6 Se at 2.70 to 2.92 Å and 4 Ag at 3.47 to 3.50 Å, where Y had 6 Se at 2.89 to 2.92 Å and 4 Ag at 3.44 Å. At a charge of 0, with five unpaired electrons and 84% of the atoms' spin on one Fe, it has 6 Se at 2.70 to 2.77 Å and 4 Ag at 3.50 Å, where Y had 6 Se at 2.89 to 2.92 Å and 4 Ag at 3.44 Å.", "At a charge of 0 the defect can capture an electron from the conduction-band bottom, which frees 1.31 eV. The atoms then move, by 3.2 amu^½ Å in mass-weighted distance, and give 0.33 eV to phonons, so the emission peaks at 0.97 eV. Of that relaxation, 0.15 eV is the correction for the cell's size, mostly for the ions' polarisation beyond it. The motion and its forces are only those within the cell. By the forces that set off that motion, the phonons' mean energy is 17 meV, and so the Huang–Rhys factor is 20. That makes the band 0.17 eV wide at half its height in the cold, and 0.31 eV at 300 K. The two states' parabolas cross 0.71 eV up, which is the classical barrier to capture without light. Any error in HSE06's gap passes into these energies. Stiff modes rule the phonons' mean energy, so the Huang–Rhys factor is a lower bound. This isn't the light of a transition within Fe's own d or f shells, which wasn't calculated. In our tests in GaN, this method's emission peaks were 0.15 to 0.9 eV too low.", "Places off the site weren't searched at a charge of −1, and so small an ion may lie lower at one. Only the nearest neighbours are listed, so longer bonds may be left out."]}, "run_times": {"this_property": ["Our DFT code, r²SCAN single point, 2 runs (12 atoms): 15 s (48 k-points) and 25 s (144 k-points) on 4 vCPUs (AMD EPYC).", "Our DFT code, r²SCAN single point with band energies (12 atoms, 48 k-points, bands at 52 k-points): 10 s on 16 vCPUs (AMD EPYC).", "Our DFT code, r²SCAN single point with band energies, 2 runs (12 atoms): 11 s (48 k-points, bands at 8 k-points) and 13 s (81 k-points, bands at 4 k-points) on 4 vCPUs (AMD EPYC).", "Our DFT code, HSE06 single point (12 atoms, 48 k-points): 1.8 min on 16 vCPUs (AMD EPYC).", "Our DFT code, r²SCAN DFPT Γ-point phonons, permittivity and Born charges with their ground state (12 atoms, 81 k-points, further k-points of its own for the field's response): 76 s on 16 vCPUs (AMD EPYC).", "pydefect, finite-size charge corrections, 25 runs: 2 to 3 s each on 4 vCPUs, summing to 52 s.", "Its runs, timed or not, include those on the perfect crystal, and any on an element, but not those behind its hull of competing phases."]}}